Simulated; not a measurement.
{"formula": "Ba2CaWO6", "space_group": "I4/m", "property": "point defect", "of": {"defect": "La on Ca's site"}, "method": {"name": "HSE06 supercell at one k-point, with the atoms held where r²SCAN left them after a search in PBEsol, and corrected for its size", "program": "VASP 6.6.1, with our DFT code for the band gap and the permittivities, and pydefect 0.10.1 for the correction", "known_error": "Twenty donors' levels were 0.13 eV from measured ones on average, but the eight deeper than 0.1 eV were 0.3 off and the worst 1.2."}, "notes": ["Charges from +1 to −1 were calculated, in a supercell of 60 atoms whose images lie 10.3 Å apart. There, at one mean-value k-point, away from Γ, VASP relaxed ten defect structures with PBEsol, and then, with r²SCAN, the best at each charge that the defect held. A relaxation stops, often at its first step in the second functional, once it is predicted to gain under 4 meV more in the first or 8 meV in the second, and that gain is counted. One that runs out of steps may have up to 50 meV left. The size correction (after Kumagai and Oba) uses a static permittivity of 24 to 27 by axis.", "Only the nearest neighbours are listed, so longer bonds may be left out.", "In such a compound of W, HSE06's gap may be too wide as well as too narrow, and the levels' depths err with it.", "The remaining notes are on the crystal's structure and ground state.", "In a wide-gap oxide of Ti, V, Nb, Ta, Mo or W, the gap in r²SCAN is typically 0 to 15% below the measured edge of absorption, by our tests."], "caution": "Some of these results are doubtful; see the notes after them.", "structure": {"cell": {"a": 5.928, "c": 8.44}, "sites": [["Ba", "4d", 0, 0.5, 0.25], ["Ca", "2a", 0, 0, 0], ["W", "2b", 0, 0, 0.5], ["O", "4e", 0, 0, 0.2716], ["O", "8h", 0.2442, 0.2998, 0]], "relaxed_in": "r²SCAN", "starting_structure": "a measured one from the Crystallography Open Database"}, "values": {"host_band_gap_eV": 4.33, "stable_charges": [1, 0], "further_charges_may_be_stable": true, "transition_levels": [{"charges": "+1/0", "above_valence_band_eV": null, "below_conduction_band_eV": null}]}, "ground_state": {"method": "r²SCAN", "program": "our DFT code", "energy_above_hull_meV_per_atom": 0, "magnetic_order": "none"}, "notes_on_the_results": {"notes": ["VASP then ran HSE06 on two of the defect's structures and on the perfect cell, with the atoms held. Those are the states that were stable in r²SCAN or might become so, with any other spin that lay lowest in PBEsol but that neither of the two could hold, and the hybrid hasn't tested any other charge. The valence-band top is the perfect cell's highest level, moved by r²SCAN's step from its k-point to the true top, and the gap of 4.3 eV is HSE06's by our DFT code. These values leave out spin–orbit coupling, which narrows the ground state's gap by 0.02 eV.", "As the Fermi level rises through the gap, the defect's charge goes from +1 to 0. (+1/0) isn't settled: at a charge of 0, the study in r²SCAN, with self-interaction taken out, traps its electron, and the hybrid binds it less than that study does, and by under 0.6 eV if at all, on a structure from that study. It isn't known whether the defect can turn negative.", "Counting from the valence-band top, the study from r²SCAN's energies, in the same gap, has (+1/0) at 3.93 eV. That study's energy at a charge of 0 isn't plain r²SCAN's, whose self-interaction tends to spread a carrier. The trapped electron's energy is taken from its orbital, as calculated in the same structure without that carrier.", "At a charge of +1, it has 6 O at 2.32 Å, where Ca had 6 O at 2.29 Å.", "With self-interaction taken out, the study in r²SCAN traps an electron 0.39 eV from the conduction-band bottom, at a charge of 0. Methods can differ by half an eV or more on such a carrier, even on one structure.", "Where La has a partly filled d or f shell, its levels are less sure, since its structures and spins come from semilocal functionals, and a hybrid too can misplace such a shell. At a charge of −1 the extra electrons spread widely from each of the search's usual starting structures that settled in PBEsol, whose conduction band lies too low. So four distorted starting structures were relaxed again at a k-point where that band lies 0.09 eV higher. None gave a settled structure with those electrons localised in the gap. A DX centre isn't ruled out.", "These further numbers aren't settled. A state at a charge of 0 isn't counted, since a carrier is bound less than in r²SCAN with its self-interaction taken out. If it is counted, then by HSE06's own states, at +1 and 0, (+1/0) lies 0.16 eV below the conduction-band bottom.", "No starting structure put a second electron into the first one's distortion, so a state with two may lie lower than any here, which would deepen its level or add one."]}, "run_times": {"this_property": ["Our DFT code, HSE06 single point with band energies (10 atoms, 4×4×4 k-mesh, bands at 1 k-point): 28 s on 16 vCPUs (AMD EPYC).", "Our DFT code, r²SCAN single point with band energies (10 atoms, 5×5×5 k-mesh, bands at 4 k-points): 5 s on 4 vCPUs (AMD EPYC).", "Our DFT code, r²SCAN DFPT Γ-point phonons, permittivity and Born charges with their ground state (10 atoms, 4×4×4 k-mesh, further k-points of its own for the field's response): 15 s on 16 vCPUs (AMD EPYC).", "pydefect, finite-size charge corrections, 17 runs: 2 to 3 s each on 4 vCPUs, summing to 36 s.", "Its runs, timed or not, include those on the perfect crystal, and the semilocal search for the defect's structures."]}}